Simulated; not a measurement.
{"fragment": "Hf(NH3)Cl2", "formula": "HfH3NCl2", "face": "HfN(100)", "about": "Part of a network of reactions for the thermal atomic layer deposition of HfN on itself. The slab was cut from the crystal at rev-vdW-DF2's lattice (a = 4.529 Å), and is 6.9 Å thick, with its lowest 50% of atoms held and Hf and N outermost. In rev-vdW-DF2 it had the lowest surface energy of 6 endings with the film's own formula, of 6 low-index faces that aren't polar, each in its smallest cell. In rev-vdW-DF2's tests of this slab with Cl, CO and an adatom, a finer k-mesh than the energies' moved an energy of adsorption by up to 0.02 eV (1.1%), a wider cell (where the site was the same) by 0.01 eV (0.6%), and more held layers by 0.07 eV (3.0%), where the percentages are of those energies' mean size. Its low work function can bring the program's warning of density in the vacuum, but 7.5 Å more vacuum moved the energies of NH₃, NH₂ and Br by at most 0.001 eV (0.1% of their binding). Vibrations are taken on a rigid slab, so by the reduced mass the stretch of a bond to one of its N, other than H's, can be a quarter or more too low.", "method": "Plane-wave PAW DFT. rev-vdW-DF2 made the structures and vibrations, from starts that learned potentials proposed, and r²SCAN+rVV10, optB88-vdW and RPBE are single points on those structures. optB88-vdW is close kin to rev-vdW-DF2, so their agreement shows little, and RPBE has no dispersion, so it binds large fragments too weakly. A star marks what is adsorbed. Each fragment is alone in its cell on a clean face, where a film that grows is crowded and rough. Energies are electronic, with no zero-point energy unless they say so. The slab is Hf40N40, with its lowest 40 atoms held, in a cell of 1.03 nm² by 25 Å, with a dipole correction. Its k-mesh is 2×2 shifted for structures and 3×3 for energies, which are extrapolated from a Gaussian smearing of 0.2 eV. Each energy had a search for lower electronic states. rev-vdW-DF2's also tested for a magnet, and the other methods have spin only where it found one. Free molecules and solids were relaxed in rev-vdW-DF2 too, in cells and meshes of their own, and each method has one cutoff for them and the slab. Atoms count as bonded within 1.22 times the sum of their covalent radii plus 0.1 Å, and hollows of different stacking aren't told apart. Wavenumbers are with the slab held still, so by the reduced mass the stretch of a bond to one of its atoms is too low, by up to about half where that atom is much the lighter.", "search": "The learned potential PET-MAD relaxed 112 starts, which were made by docking it at random sites. It then tried 64 changes to the lowest. Another learned potential relaxed 144 more starts. DFT relaxed 2 of the proposed structures.", "known_errors": ["Against 9 binding energies of H, O and small molecules on Ru, Rh and Ir, derived from measurements, the mean absolute error was 0.33 eV (29% of the mean size) in rev-vdW-DF2, 0.49 (43%) in r²SCAN+rVV10, 0.33 (29%) in optB88-vdW and 0.29 (25%) in RPBE. In rev-vdW-DF2, all of them were too strong. RPBE's error is mostly that of NH₃ and two alkanes, which it binds too weakly or not at all. In rev-vdW-DF2, 7 differences between them of over 0.2 eV (0.61 on average) were 25% off, and 100% had the right sign. So rev-vdW-DF2 missed our pass mark (0.2 eV and 25%, with differences under 50% off and 85% right in sign). Trends between faces are barely tested. No measured case had a halogen, a precursor or a large ligand, or was on Mo or a compound.", "In all 26 whole reactions that were checked against tabulated enthalpies (of metal halides, carbonyls and RuO₄), all four methods put the way from the gaseous precursor to the film too far uphill, by a mean 1.6 to 1.9 eV a molecule (47% to 57% of the mean size). Their spread doesn't show this error, and how it's shared among the steps is unknown.", "A random 75 early fragments were searched again, about three times as hard and from another seed. In rev-vdW-DF2 that found a state over 0.1 eV lower (3% of a mean formation energy) in 6 of them, by at most 0.8 eV. The larger ones among them had had about 50 to 65 starts on PET-MAD, where later ones have 112."], "first_starts_that_became_something_else_on_PET-MAD": {"HfCl2* + NH3*": 3}, "formation_energy_eV": {"reaction": "Hf(solid) + 2 HCl(g) + NH3(g) → Hf(NH3)Cl2* + H2(g)", "rev-vdW-DF2": -5.3, "r²SCAN+rVV10": -5.87, "optB88-vdW": -5.6, "RPBE": -4.04, "range": "1.83 eV, 35% of their mean size (0.57 eV without RPBE)", "signs": "agree"}, "in_rev-vdW-DF2": {"bonded": "Hf to 4 Hf and 1 N; Cl to 1 Hf (×2)", "bonds_to_the_slab_Å": {"Hf1–N(s)": [2.15], "Hf1–Hf(s)": [3.15, 3.15, 3.16, 3.16], "Cl2–Hf(s)": [2.63], "Cl3–Hf(s)": [2.63]}, "own_bonds_Å": {"Hf1–Cl2": 2.5, "Hf1–Cl3": 2.5, "Hf1–N4": 2.39, "N4–H5": 1.02, "N4–H6": 1.03, "N4–H7": 1.02}, "bader_charge_e": -0.34, "bader_charges_e": {"Hf1": 1.13, "Cl2": -0.74, "Cl3": -0.74, "N4": -1.09, "H5": 0.38, "H6": 0.36, "H7": 0.38}, "work_function_eV": {"clean": 2.87, "with_it": 2.3}, "d_band_centre_of_the_bonded_atoms_when_clean_eV": 1.44, "largest_move_of_a_slab_atom_Å": 0.12, "wavenumbers_cm-1": "33 50 69 70 78 103 137 142 197 203 254 264 303 459 551 1151 1586 1591 3309 3416 3452", "poses_and_their_eV_above_it_on_the_structures_mesh": [["Hf to 4 Hf and 1 N; Cl to 1 Hf (×2)", 0.0], ["Hf to 4 Hf and 1 N; Cl to 1 Hf (×2)", 0.62]], "structure_Å": "Hf1 0.00 0.00 2.12; Cl2 -2.19 1.10 2.58; Cl3 2.20 -1.09 2.58; N4 0.01 0.03 4.51; H5 -0.93 -0.04 4.92; H6 0.39 0.94 4.80; H7 0.60 -0.69 4.93; Hf(s) 1.03 2.06 -0.03; Hf(s) 2.05 -1.03 -0.05; Hf(s) -2.05 1.03 -0.05; Hf(s) -1.03 -2.06 -0.03; N(s) 0.00 0.00 -0.03"}, "run_times": ["a search for a fragment's poses with the learned potential PET-MAD (87 atoms): 412 s on 16 vCPUs (AMD EPYC).", "relaxations with a learned potential, and not DFT (87 atoms): 24 s on one shared H100.", "rev-vdW-DF2 relaxation of a slab, 3 runs (80 to 87 atoms): 41 to 531 s each on 16 vCPUs (AMD EPYC).", "rev-vdW-DF2 single point on a slab, with a search for lower electronic states, 3 runs (80 to 87 atoms): 50 to 752 s each on 16 vCPUs (AMD EPYC, Intel Xeon).", "r²SCAN+rVV10 single point on a slab, with a search for lower electronic states, 2 runs (80 to 87 atoms): 185 to 372 s each on 16 vCPUs (AMD EPYC, Intel Xeon).", "optB88-vdW single point on a slab, with a search for lower electronic states, 2 runs (80 to 87 atoms): 68 to 149 s each on 16 vCPUs (AMD EPYC, Intel Xeon).", "RPBE single point on a slab, with a search for lower electronic states, 2 runs (80 to 87 atoms): 60 to 109 s each on 16 vCPUs (AMD EPYC, Intel Xeon).", "rev-vdW-DF2 force constants of an adsorbate by finite differences in the DFT code, 2 runs (87 atoms): 483 to 514 s each on 16 vCPUs (AMD EPYC, Intel Xeon)."]}